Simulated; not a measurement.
{"material": "amorphous Zr₀.₈Al₀.₂O₁.₉ on Ge", "family": "amorphous insulators on silicon, germanium and other cubic channels", "design": {"channel": "Ge", "host": "Zr", "guest": "Al", "share": 0.2, "nitrogen": 0}, "what": "one cell of amorphous Zr₀.₈Al₀.₂O₁.₉", "formula": "Al8Zr32O76", "method": "Quenched from the melt with the learned potential PET-MAD, which also gave the vibrations, and relaxed with its cell in r²SCAN (our DFT code). The gap with vibrations is from one snapshot, so its difference from the gap at rest is noisy. A gap is at Γ. It passes over one filled level for every 20 anions, and up to as many empty ones that are spread over fewer than ten atoms. The optical permittivity is from r²SCAN in VASP.", "check_against_measurements": {"summary": "This method failed its check, against internal photoemission from one group on 12 channels and photoemission from seven groups on silicon. Between channels, a change in the insulator's conduction edge over the channel's valence edge was 0.68 eV off (root mean square), where 0.5 was allowed and predicting no change gives 0.70. A change of insulator was 0.69 eV off for electrons, against 0.64, and 0.87 for holes, against 0.92. Without silica, both were about twice as far off as predicting no change. Against internal photoemission, the conduction edges of insulators other than silica lay 0.5 eV too low on silicon, on average, and 0.5 eV too high on germanium. Barriers for holes were 0.7 eV too high on average, and Al₂O₃'s and HfO₂'s on silicon 0.9 to 2.3 eV too high. Nine of the alloy channels weren't compared, SiGe among them. The channel's gap, which the barrier for electrons subtracts, is unchecked, as are the density, the permittivity and the bonds.", "properties": {}}, "caveats": ["By our own rule, a cell is partly crystallised if its cations' strongest Bragg peak is over half a perfect crystal's. Glassy ones have 0.15 to 0.4 of it, and some lie between.", "The hybrid's gaps of these glasses can miss those of real films by about 2 eV either way. Silica's is 9.9 eV against a measured 8.9 (Afanas'ev and Stesmans, 2000)."], "quench_ps": 14.1, "partly_crystallised": false, "density_g_cm3": 4.716, "optical_permittivity_zz": 4.06, "gap_ev": {"r2scan": 4.282, "hse06": 5.377, "dielectric_dependent_pbe0": 6.112, "dielectric_dependent_pbe0_with_vibrations": 5.943}, "cations": {"Al": {"anions_around": 4.25, "median_bond_angstrom": 1.783}, "Zr": {"anions_around": 6.469, "median_bond_angstrom": 2.126}}, "largest_force_left_ev_angstrom": 0.011, "structure_from_learned_potential": {"lattice_angstrom": [[11.524, 0.0, 0.0], [0.0, 11.524, 0.0], [0.0, 0.0, 11.524]], "sites_fractional": [["Al", 0.674, 0.6622, 0.6196], ["O", 0.0848, 0.022, 0.0671], ["O", 0.567, 0.8553, 0.8094], ["O", 0.1576, 0.4032, 0.0948], ["O", 0.817, 0.6838, 0.9567], ["O", 0.5066, 0.0463, 0.7221], ["Zr", 0.2317, 0.4711, 0.2453], ["Al", 0.546, 0.4119, 0.5807], ["O", 0.7892, 0.3115, 0.7419], ["Zr", 0.7411, 0.1921, 0.1369], ["O", 0.4483, 0.7725, 0.0179], ["O", 0.7137, 0.5295, 0.2639], ["Zr", 0.0511, 0.3912, 0.4459], ["Zr", 0.1581, 0.0698, 0.2321], ["O", 0.231, 0.4174, 0.4205], ["O", 0.9922, 0.119, 0.8248], ["O", 0.9203, 0.1948, 0.0853], ["Zr", 0.5992, 0.0927, 0.3686], ["O", 0.2287, 0.6308, 0.3379], ["O", 0.5014, 0.624, 0.8346], ["Zr", 0.1239, 0.5548, 0.9993], ["Al", 0.3368, 0.789, 0.9048], ["O", 0.9186, 0.2871, 0.3344], ["O", 0.7322, 0.7013, 0.7568], ["Al", 0.9039, 0.7568, 0.0604], ["Zr", 0.8285, 0.4313, 0.6295], ["O", 0.0242, 0.3732, 0.655], ["O", 0.1153, 0.2323, 0.2422], ["O", 0.5548, 0.05, 0.1956], ["O", 0.4359, 0.5035, 0.5078], ["O", 0.5641, 0.6617, 0.3693], ["O", 0.9143, 0.5865, 0.6664], ["O", 0.4704, 0.3902, 0.7455], ["O", 0.1561, 0.8689, 0.2039], ["Zr", 0.4705, 0.8835, 0.6616], ["Zr", 0.5455, 0.8826, 0.1359], ["O", 0.5614, 0.7559, 0.5773], ["O", 0.3244, 0.9783, 0.5944], ["O", 0.9029, 0.7828, 0.3721], ["Zr", 0.4383, 0.1493, 0.0636], ["Zr", 0.627, 0.0106, 0.8779], ["O", 0.8975, 0.9048, 0.0997], ["Zr", 0.63, 0.7162, 0.9098], ["O", 0.269, 0.5642, 0.6757], ["O", 0.5865, 0.2574, 0.0625], ["O", 0.9007, 0.8247, 0.6356], ["Zr", 0.0952, 0.5319, 0.7185], ["Al", 0.1326, 0.8701, 0.0527], ["O", 0.3345, 0.8126, 0.7488], ["O", 0.347, 0.7527, 0.4935], ["Al", 0.3704, 0.0273, 0.4574], ["Zr", 0.2465, 0.8072, 0.3332], ["Zr", 0.0845, 0.1928, 0.6713], ["Zr", 0.8672, 0.9203, 0.2665], ["O", 0.6862, 0.8529, 0.2696], ["Zr", 0.9649, 0.7024, 0.5222], ["O", 0.422, 0.8146, 0.2741], ["O", 0.7487, 0.024, 0.7454], ["Zr", 0.9368, 0.0546, 0.9782], ["Zr", 0.9073, 0.7175, 0.7978], ["Zr", 0.741, 0.6914, 0.3301], ["O", 0.5567, 0.2573, 0.6059], ["Zr", 0.8973, 0.1437, 0.4349], ["O", 0.4241, 0.4991, 0.2418], ["O", 0.7738, 0.6735, 0.5034], ["O", 0.7854, 0.2936, 0.5187], ["O", 0.0926, 0.56, 0.5291], ["O", 0.2381, 0.8858, 0.9528], ["O", 0.9915, 0.0226, 0.3431], ["O", 0.6066, 0.417, 0.4318], ["O", 0.4362, 0.4528, 0.9808], ["O", 0.0937, 0.9984, 0.658], ["O", 0.3068, 0.1183, 0.1594], ["O", 0.1214, 0.8014, 0.4795], ["O", 0.7866, 0.0749, 0.2693], ["O", 0.6609, 0.5062, 0.6347], ["Zr", 0.1916, 0.8581, 0.6325], ["O", 0.7039, 0.4553, 0.9477], ["O", 0.2518, 0.5998, 0.1265], ["Zr", 0.5768, 0.3515, 0.9102], ["Zr", 0.7132, 0.1806, 0.6567], ["O", 0.0526, 0.7375, 0.0324], ["O", 0.7539, 0.0806, 0.9933], ["O", 0.8886, 0.477, 0.458], ["O", 0.802, 0.3626, 0.1628], ["O", 0.9566, 0.4956, 0.0644], ["O", 0.9055, 0.1274, 0.614], ["O", 0.2549, 0.9901, 0.3675], ["O", 0.2541, 0.2126, 0.6913], ["O", 0.2895, 0.6431, 0.9255], ["O", 0.189, 0.4579, 0.8561], ["O", 0.6639, 0.8671, 0.0082], ["O", 0.4857, 0.0025, 0.9923], ["O", 0.0644, 0.2165, 0.4963], ["Zr", 0.9977, 0.3415, 0.1624], ["Zr", 0.7595, 0.3817, 0.3517], ["O", 0.4473, 0.1495, 0.4186], ["O", 0.0114, 0.5887, 0.8612], ["O", 0.8413, 0.6849, 0.178], ["O", 0.6599, 0.2434, 0.2955], ["Zr", 0.3625, 0.5179, 0.8187], ["O", 0.6124, 0.1977, 0.8261], ["Zr", 0.9184, 0.9799, 0.7118], ["Zr", 0.2759, 0.5763, 0.4998], ["Zr", 0.4262, 0.2039, 0.7335], ["Al", 0.5132, 0.5169, 0.3666], ["O", 0.608, 0.6284, 0.0754], ["O", 0.4038, 0.2237, 0.907], ["O", 0.0862, 0.7261, 0.6986], ["O", 0.5012, 0.9361, 0.46], ["Al", 0.4886, 0.7832, 0.4265], ["O", 0.9254, 0.8901, 0.8663], ["O", 0.7272, 0.0793, 0.4904], ["Zr", 0.7788, 0.5308, 0.0885], ["Zr", 0.4281, 0.5965, 0.0784], ["O", 0.055, 0.4642, 0.2855]]}, "structure_after_r2scan": {"lattice_angstrom": [[11.372, -0.119, -0.075], [-0.119, 11.609, 0.209], [-0.075, 0.209, 11.609]], "sites_fractional": [["Al", 0.6769, 0.6643, 0.6196], ["O", 0.0872, 0.0226, 0.0619], ["O", 0.5656, 0.8565, 0.8092], ["O", 0.1598, 0.4067, 0.1005], ["O", 0.8171, 0.6838, 0.9579], ["O", 0.5075, 0.0472, 0.7162], ["Zr", 0.2313, 0.4786, 0.2497], ["Al", 0.5429, 0.4144, 0.5821], ["O", 0.786, 0.3108, 0.7391], ["Zr", 0.7393, 0.1889, 0.1383], ["O", 0.4484, 0.7689, 0.0178], ["O", 0.7069, 0.5261, 0.2627], ["Zr", 0.0481, 0.396, 0.4488], ["Zr", 0.1573, 0.069, 0.2285], ["O", 0.2282, 0.4233, 0.4257], ["O", 0.9894, 0.1207, 0.8257], ["O", 0.9196, 0.1932, 0.0867], ["Zr", 0.599, 0.0889, 0.367], ["O", 0.2254, 0.6348, 0.3377], ["O", 0.5001, 0.6238, 0.8375], ["Zr", 0.1235, 0.5547, 0.0001], ["Al", 0.3363, 0.7866, 0.9033], ["O", 0.9177, 0.2879, 0.3375], ["O", 0.7327, 0.702, 0.7567], ["Al", 0.9029, 0.7592, 0.0606], ["Zr", 0.8263, 0.432, 0.6255], ["O", 0.0211, 0.3752, 0.6552], ["O", 0.1144, 0.2279, 0.242], ["O", 0.5617, 0.0483, 0.1917], ["O", 0.4361, 0.5065, 0.5065], ["O", 0.5681, 0.6632, 0.3708], ["O", 0.9113, 0.587, 0.6675], ["O", 0.4699, 0.3911, 0.7459], ["O", 0.1583, 0.8686, 0.2003], ["Zr", 0.4729, 0.884, 0.6587], ["Zr", 0.5466, 0.8819, 0.1341], ["O", 0.5656, 0.76, 0.5772], ["O", 0.3244, 0.9746, 0.5889], ["O", 0.9095, 0.7808, 0.3678], ["Zr", 0.4393, 0.1459, 0.0605], ["Zr", 0.6247, 0.0109, 0.8786], ["O", 0.8981, 0.9045, 0.1016], ["Zr", 0.6312, 0.7176, 0.9085], ["O", 0.2689, 0.5614, 0.6759], ["O", 0.5876, 0.2563, 0.0605], ["O", 0.9058, 0.8277, 0.6365], ["Zr", 0.0925, 0.5317, 0.7206], ["Al", 0.1342, 0.8714, 0.0498], ["O", 0.3342, 0.8132, 0.7477], ["O", 0.3535, 0.7491, 0.4876], ["Al", 0.3701, 0.0279, 0.4536], ["Zr", 0.2493, 0.8091, 0.3329], ["Zr", 0.0802, 0.1959, 0.6752], ["Zr", 0.8695, 0.9204, 0.2671], ["O", 0.6913, 0.8462, 0.2665], ["Zr", 0.9664, 0.7055, 0.5251], ["O", 0.4264, 0.8188, 0.273], ["O", 0.7477, 0.0256, 0.7494], ["Zr", 0.9339, 0.0575, 0.9793], ["Zr", 0.9096, 0.7159, 0.7999], ["Zr", 0.7465, 0.6847, 0.3283], ["O", 0.5524, 0.2606, 0.6081], ["Zr", 0.8995, 0.142, 0.4358], ["O", 0.4246, 0.503, 0.2425], ["O", 0.7764, 0.6789, 0.5039], ["O", 0.785, 0.2932, 0.5193], ["O", 0.0901, 0.5641, 0.5301], ["O", 0.2389, 0.883, 0.9482], ["O", 0.9929, 0.0235, 0.3468], ["O", 0.6056, 0.4164, 0.4346], ["O", 0.4382, 0.4484, 0.9802], ["O", 0.0933, 0.0022, 0.6648], ["O", 0.3078, 0.1182, 0.1582], ["O", 0.1269, 0.8043, 0.4846], ["O", 0.7862, 0.0729, 0.2745], ["O", 0.6602, 0.5092, 0.6337], ["Zr", 0.1866, 0.8637, 0.6383], ["O", 0.7062, 0.4546, 0.9464], ["O", 0.2523, 0.6046, 0.1259], ["Zr", 0.5785, 0.3507, 0.907], ["Zr", 0.7103, 0.1806, 0.6551], ["O", 0.0515, 0.7393, 0.0294], ["O", 0.7506, 0.0805, 0.9963], ["O", 0.8835, 0.481, 0.4539], ["O", 0.8013, 0.3603, 0.1642], ["O", 0.9571, 0.4952, 0.0662], ["O", 0.904, 0.1267, 0.6155], ["O", 0.255, 0.9892, 0.3632], ["O", 0.2529, 0.2129, 0.6926], ["O", 0.2896, 0.6397, 0.9225], ["O", 0.1862, 0.4572, 0.8598], ["O", 0.665, 0.8652, 0.0079], ["O", 0.4834, 0.9992, 0.9934], ["O", 0.0632, 0.2221, 0.5], ["Zr", 0.9979, 0.3396, 0.165], ["Zr", 0.7551, 0.3779, 0.3509], ["O", 0.4487, 0.1498, 0.4133], ["O", 0.0083, 0.5843, 0.862], ["O", 0.8434, 0.6795, 0.1769], ["O", 0.6575, 0.2413, 0.2942], ["Zr", 0.3613, 0.5136, 0.8206], ["O", 0.6098, 0.1952, 0.828], ["Zr", 0.9159, 0.9786, 0.7152], ["Zr", 0.2761, 0.5812, 0.502], ["Zr", 0.4256, 0.2025, 0.7344], ["Al", 0.5156, 0.519, 0.3664], ["O", 0.6095, 0.6228, 0.0702], ["O", 0.4024, 0.2218, 0.9059], ["O", 0.0874, 0.7228, 0.7019], ["O", 0.502, 0.9371, 0.4566], ["Al", 0.4956, 0.7842, 0.4254], ["O", 0.9247, 0.888, 0.8684], ["O", 0.7245, 0.0809, 0.4928], ["Zr", 0.7785, 0.5282, 0.0886], ["Zr", 0.4295, 0.5918, 0.0734], ["O", 0.0539, 0.4618, 0.2854]]}, "run_times": ["r²SCAN and HSE06 on the channel's crystal in our DFT code (8 atoms): 44 s on 16 vCPUs (Intel Xeon).", "melt, quench and vibrations of the glass with PET-MAD, 6 runs (116 atoms): 927 to 3,151 s each on 4 vCPUs (AMD EPYC, Intel Xeon).", "r²SCAN relaxation of the glass in our DFT code, 6 runs (116 atoms): 116 to 660 s each on 16 vCPUs (AMD EPYC, Intel Xeon).", "levels of the glass in our DFT code, once with HSE06 and twice with dielectric-dependent PBE0, 6 runs (116 atoms): 345 to 671 s each on 16 vCPUs (AMD EPYC, Intel Xeon).", "melt and quench of the insulator on the channel with PET-MAD, 10 runs (220 atoms): 418 to 1,483 s each on 16 vCPUs (AMD EPYC, Intel Xeon).", "r²SCAN relaxation of the stack in our DFT code, 10 runs (220 atoms): 241 to 523 s each on 16 vCPUs (Intel Xeon)."]}